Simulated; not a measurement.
{"formula": "CuNbSe2", "space_group": "P2_1/m", "property": "optical response and colour of a metal", "method": {"name": "r²SCAN", "program": "dft", "known_error": "In our tests on 21 metals, its reflectance near 633 nm missed the measured one by 4 percentage points in the median, but by 19 to 28 in copper, TiN and AuAl₂, and in an earlier test by 38 in VN."}, "notes": ["The spectrum is that of independent particles, without local fields or spin–orbit coupling. The free electrons' damping isn't calculated, but taken as 0.1 eV. The transitions between bands are smeared by 0.1 eV, and their lifetimes, which would smooth peaks and dips, are left out.", "A reflectance is a flat surface's at normal incidence, and the colour is that of its mirror reflection in daylight. They and ε are means over polarisations. The film is free-standing and has that mean ε, and the sunlight is AM1.5G. The sphere is far smaller than the wavelength, and a value for a range is a mean over photon energy.", "r²SCAN puts the filled d bands of Cu too high, so any transitions from them begin too low, in a true metal by some tenths of an eV.", "The lowest plasmon is taken as the first energy at which ε₁ rises through zero with an ε₂ under 2, or under 5 if that zero is sharp. The strongest peak of energy loss can lie far higher. Over 8 eV ε₁ often grazes zero, so the plasmon can be many eV wide, and another zero could have counted. Its energy hasn't been tested against measurement.", "The remaining notes are on the crystal's structure and ground state.", "r²SCAN puts Cu's and Ag's filled d levels too high, so such a compound's gap is typically 0.6 to 1.1 eV too narrow, and can close."], "values": {"unscreened_plasma_energy_of_free_electrons_eV": 1.99, "least_unscreened_plasma_energy_over_polarisations_eV": 1.45, "polarisation_of_plasmon_and_onset": "in the direction in which the crystal conducts best", "lowest_plasmon_eV": 20.04, "interband_onset_eV": null, "reflectance_percent": {"450 nm": 40, "550 nm": 35, "633 nm": 34, "650 nm": 34}, "permittivity_at_633_nm": {"ε1": 10, "ε2": 7.0}, "interband_ε2": {"0.5 eV": 19, "0.75 eV": 9.7, "1 eV": 5.5, "1.25 eV": 6.0, "1.5 eV": 6.6, "2 eV": 6.8, "3 eV": 11, "5 eV": 8.5}, "colour_CIELAB": {"L*": 66, "a*": 0, "b*": -6, "C*": 6}, "sunlight_absorbed_by_an_opaque_piece_percent": 64, "daylight_through_a_10_nm_film_percent": 43, "width_of_hyperbolic_range_eV": 0.0, "absorption_of_a_small_sphere_in_water_um2_per_um3": {"400 to 700 nm": 8.2, "700 to 1350 nm": 4.4}, "mean_interband_ε2_from_800_to_2500_nm": 8.1}, "structure": {"cell": {"a": 6.372, "b": 3.612, "c": 6.865, "beta": 106.72}, "sites": [["Cu", "2e", 0.1241, 0.25, 0.0835], ["Nb", "2e", 0.319, 0.25, 0.5069], ["Se", "2e", 0.5165, 0.25, 0.2224], ["Se", "2e", 0.9847, 0.25, 0.7101]], "relaxed_in": "r²SCAN", "starting_structure": "a calculated one from the Alexandria database"}, "ground_state": {"method": "r²SCAN", "program": "dft", "energy_above_hull_meV_per_atom": 64, "magnetic_order": "none"}, "notes_on_the_results": {"notes": ["The free electrons' plasma energy is 1.99 eV (2.5 at 50° from c, 1.9 along b and 1.4 at 33° from a). The plasmon is given for light polarised in the direction in which the crystal conducts best. That polarisation's ε₁ first rises through zero at 0.71 eV, but with an ε₂ of 9.3 that is too damped to count as a plasmon. The lowest zero that is sharp, or has little loss, is the plasmon at 20.04 eV.", "Up to 8 eV, the mean ε₂ of the transitions between bands has local peaks of 13 at 3.4 eV and 11 at 5.7 eV. For light polarised in the direction in which the crystal conducts best, the ε₂ of the transitions between bands is already over 1 at 0.3 eV, the lowest energy that is looked at, so no onset is given. A clear window, in which it stays under 1 just above the plasmon, is looked for only where the plasmon lies under 5 eV.", "At 633 nm, depending on the polarisation, the reflectance runs from 32 to 36%, a contrast of 5 points by the unrounded values.", "Between 0.5 and 5 eV, a small sphere of it in water absorbs with its most prominent peak at 0.93 eV, where its cross-section for each volume is 5.1 μm² per μm³ and ε is −0.06 + 11i for the polarisation that absorbs most. By 5 eV that cross-section has risen further, to 36. The sphere's plasmon needs ε₁ near −3.5 and a small ε₂.", "From 0.3 eV, the lowest energy that is looked at, to 0.93 eV, ε₁ is negative for one polarisation and positive for another, and that is the widest of several such stretches. But to count as hyperbolic it has to be larger in size than ε₂ in both, and no such range is 0.05 eV wide. Within that stretch it comes nearest at 0.52 eV, where ε is −12 + 14i at 41° from c and 4.9 + 5.5i at 24° from a."]}, "run_times": {"this_property": ["r²SCAN single point with independent-particle optics (8 atoms, 384 k-points, 192-point k-mesh for the optics, 120 bands, k·p interpolation between the k-points): 90 s on 4 vCPUs (Intel Xeon)."]}}